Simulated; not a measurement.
{"formula": "DyAsTe", "space_group": "Pnma", "property": "Bader charges", "method": {"name": "r²SCAN, with Bader's analysis of the density", "program": "our DFT code", "known_error": "In our tests on ten compounds of lanthanides with 4f in the core, our DFT code's charge on the lanthanide was 0.03 to 0.08 e higher than VASP's, and no other element's differed by more."}, "notes": ["A Bader charge is not an oxidation state: in a salt it's usually smaller, and in an alloy it also counts how the atoms share the space.", "Our own script averages the atoms' charges, and gives any maximum of the density on a bond between two like atoms of a non-metal or metalloid to those atoms.", "The values leave out spin–orbit coupling.", "The remaining notes are on the crystal's structure and ground state.", "Dy is calculated as trivalent, with its 4f electrons held in the core, so their moment and levels are left out. Its PAW file is pslibrary's, regenerated with an added f projector that was set by agreement with VASP.", "The ground state's values with spin–orbit coupling are our DFT code's without it, plus the changes that VASP finds in r²SCAN, since our DFT code can't add it with our PAW files that hold 4f electrons in the core."], "caution": "The crystal's structure or ground state is in some doubt; see the notes after the results.", "structure": {"cell": {"a": 7.534, "b": 4.049, "c": 9.917}, "sites": [["Dy", "4c", 0.2314, 0.25, 0.1583], ["As", "4c", 0.0958, 0.25, 0.4607], ["Te", "4c", 0.0846, 0.25, 0.8511]], "relaxed_in": "r²SCAN", "starting_structure": "a measured one from the Crystallography Open Database"}, "values": {"mean_charges_e": {"Dy": 1.71, "As": -0.64, "Te": -1.07}, "mean_basin_volumes_Å3": {"Dy": 16.7, "As": 24.4, "Te": 34.5}}, "ground_state": {"method": "r²SCAN", "program": "our DFT code", "energy_above_hull_meV_per_atom": 0, "magnetic_order_without_4f_moments": "none"}, "notes_on_the_results": {"notes": ["The remaining notes are on the crystal's structure and ground state.", "The ground state's band edges weren't searched for again with spin–orbit coupling, so its gap with that may be too wide.", "Without spin–orbit coupling, a narrow gap in r²SCAN of a compound of Sb, Te, Hg or Tl can be too wide as well as too narrow."]}, "run_times": {"this_property": ["Our DFT code, r²SCAN single point with Bader charges (12 atoms, 126 k-points): 36 s on 4 vCPUs (AMD EPYC)."]}}